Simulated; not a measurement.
{"material": "amorphous SiO₂/largely crystalline HfO₂ with an oxide layer of 75% Ga and 25% Al", "family": "dipole layers between amorphous silica and largely crystalline hafnia", "design": {"dopant": "Al", "codopant": "Ga", "share": 75}, "added_cations_1e14_per_cm2": {"Al": 1.81, "Ga": 5.44}, "method": "Learned potentials made this structure. NEP89 quenched the two films, and PET-MAD relaxed them, and then, with every mass set to 25 u, melted the middle of the stack at 5000 K, held it at 3200 K for 4.5 ps, cooled it to 1400 K in 9 ps and then to 100 K, and relaxed it. r²SCAN at 500 eV (PAW, Γ point, dipole correction) then relaxed it for up to 12 steps, towards 0.12 eV/Å. Atoms tagged 0 stayed where the potentials put them, and those tagged 2 moved as one body. The undoped stacks' and crystalline oxides' values were calculated beforehand in the DFT code, with the same PAW files. A threshold shift is the vacuum step of a blank, which is the same stack with a layer of HfO₂, less this stack's.", "check_against_measurements": "This method missed its check: for six elements, differences between mean shifts were 0.32 V off, where 0.25 was allowed and predicting no change gives 0.44. That supports a large change's direction, and not its size. The other quantities are unchecked. Measured with Al alone, in other stacks: +40 mV for each 10¹⁴/cm² (Suarez-Segovia et al., IEEE Electron Device Letters), and +0.12 V for 0.56 nm of its oxide (Zheng et al., IEEE Transactions on Electron Devices, 2022). No measured shift was compared for Ga.", "limits": "There is no silicon channel, gate metal or fixed charge, and the layer was put at the interface by hand. The potentials have no explicit long-range electrostatics. PET-MAD's energies favour large dipoles more than r²SCAN's do, so it probably exaggerates differences between layers. The slab's free faces can set its gap. The melt's height is fixed by an assumed volume for each oxide, which the added thickness mostly repeats.", "note": "This is one small glass. Its step scatters from glass to glass by 0.6 to 1.2 V, depending on the layer, so only the mean of many is a prediction. A state's shares are as the DFT code divides it among the atoms, and another division would give other shares.", "zero_of_the_shifts": "The blank only adds HfO₂ to HfO₂, which should shift nothing, yet its vacuum step lies 0.26 ± 0.05 V from that of the stack with no layer, for an unknown cause. So the zero of these shifts is unsure by about that much, and those from the blank were mostly more negative than the measured ones.", "threshold_shift_of_all_cells_V": {"mean": 0.098, "standard_error": 0.073, "cells": 128, "mean_from_the_stack_with_no_layer": 0.363}, "r2SCAN": {"vacuum_step_hafnia_less_silica_eV": -1.035, "slab_gap_eV": 3.439, "highest_filled_state_shares": {"Si": 0.0, "O": 0.94, "Hf": 0.04, "Ga": 0.02, "Al": 0.0}, "lowest_empty_state_shares": {"Si": 0.01, "O": 0.52, "Hf": 0.09, "Ga": 0.37, "Al": 0.01}, "threshold_shift_V": -0.581, "largest_force_left_eV_per_angstrom": 0.075, "dopants": {"Al": {"effective_coordination_number": 3.8, "oxygen_bond_angstrom": 1.769, "share_of_its_oxygens_on_Si": 0.43, "share_of_its_oxygens_on_Hf": 0.57}, "Ga": {"effective_coordination_number": 4.21, "oxygen_bond_angstrom": 1.888, "share_of_its_oxygens_on_Si": 0.14, "share_of_its_oxygens_on_Hf": 0.81}}, "Si_O_Si_bridges": 45, "oxygens_on_one_Si": 6, "O_O_bonds": 0}, "structure_from_the_learned_potentials": {"cell_angstrom": [10.5, 10.5, 28.0], "elements": "Si O Si O O O O O O Si O O O O Si Si O Si O Si O O O O Si O Si Si O O Si O O Si Si Si O O O Si O Si O O O Si Si Si Si O O O O O O O O O O O Si Si O O Si O O Si O O O O Hf O O O O O O O O O O O Hf Hf Hf O Hf O O O O O Hf Hf O O Hf O Hf O O O Hf O O O O Hf Hf O O Hf O O O O Hf Hf O O Hf Hf O O Hf O O Hf O O O Hf Hf O O O Hf O Hf O Hf O O O O O O Ga Al O O Ga Ga O Al O Ga O O O Ga Ga", "tags": "11101010110010101110000110000110000010011010110111100110111000100001110011112122211211121222111221212222121122212221211121121112211112211221222211111111111111111111", "positions_angstrom": [[5.214, 8.338, 11.53], [0.025, 1.106, 10.208], [2.271, 8.868, 11.118], [9.895, 1.526, 5.947], [6.194, 3.023, 12.462], [2.95, 8.216, 5.224], [5.039, 6.991, 12.355], [3.954, 6.67, 8.649], [8.829, 3.086, 12.376], [10.466, 0.43, 11.693], [7.539, 0.433, 5.178], [5.524, 9.154, 5.149], [1.594, 7.411, 11.376], [8.316, 4.594, 7.59], [7.836, 9.362, 11.189], [4.426, 3.384, 8.472], [5.148, 2.894, 14.927], [7.231, 4.516, 8.802], [2.005, 2.674, 10.321], [0.412, 2.685, 6.49], [1.203, 8.597, 7.136], [1.874, 0.763, 8.114], [1.94, 2.366, 6.073], [7.428, 5.991, 9.476], [8.24, 6.239, 10.863], [10.326, 4.081, 5.925], [7.068, 9.426, 5.62], [8.041, 10.284, 8.219], [0.317, 2.795, 8.118], [5.292, 8.374, 9.919], [3.244, 3.382, 11.195], [9.375, 7.399, 7.17], [2.1, 6.208, 6.719], [9.219, 7.242, 5.552], [4.06, 9.236, 5.879], [2.875, 1.327, 6.924], [0.056, 1.286, 13.085], [3.12, 4.274, 8.144], [8.546, 5.795, 5.227], [7.494, 3.668, 11.729], [6.411, 9.332, 11.998], [1.636, 7.568, 5.946], [8.188, 7.806, 11.153], [5.764, 4.244, 8.119], [7.47, 3.492, 10.074], [5.047, 2.277, 13.354], [8.265, 1.59, 6.055], [4.083, 8.254, 8.858], [0.579, 6.76, 10.254], [4.453, 3.206, 10.091], [7.629, 10.067, 9.746], [0.289, 7.352, 5.02], [3.415, 0.221, 5.88], [9.847, 5.897, 10.811], [2.768, 8.913, 9.577], [9.588, 9.929, 7.884], [7.554, 5.297, 11.978], [3.654, 2.519, 12.526], [9.07, 10.13, 11.878], [7.849, 1.303, 7.634], [10.303, 8.498, 7.933], [2.657, 5.803, 8.193], [1.434, 5.885, 9.229], [7.112, 9.356, 7.252], [8.732, 4.411, 6.046], [4.313, 8.902, 7.43], [8.168, 8.371, 5.018], [1.099, 1.849, 9.21], [1.313, 9.996, 11.711], [10.493, 8.074, 9.478], [4.19, 2.051, 7.57], [7.878, 3.098, 5.554], [4.26, 4.365, 16.535], [5.241, 0.686, 13.56], [0.685, 5.894, 19.307], [7.545, 0.562, 19.382], [0.725, 4.213, 22.981], [7.808, 3.073, 19.156], [4.226, 4.213, 22.981], [0.726, 9.462, 22.981], [9.478, 1.804, 20.972], [0.776, 8.367, 18.913], [4.339, 3.168, 18.452], [7.726, 9.461, 22.981], [7.828, 9.876, 17.847], [3.884, 9.757, 13.944], [4.128, 9.618, 17.522], [4.227, 9.462, 22.981], [0.676, 9.91, 17.529], [5.977, 9.779, 21.161], [5.975, 1.806, 20.972], [9.477, 9.779, 21.161], [6.13, 8.738, 17.49], [9.45, 0.638, 17.598], [0.835, 4.143, 16.695], [2.475, 8.311, 22.552], [4.223, 7.022, 22.919], [6.426, 3.668, 17.009], [9.477, 3.062, 22.554], [0.995, 3.181, 18.583], [4.227, 5.647, 21.451], [7.728, 4.212, 22.982], [7.729, 7.02, 22.922], [4.228, 1.772, 22.928], [9.546, 7.228, 18.889], [2.476, 4.531, 21.163], [4.391, 0.63, 19.155], [4.235, 5.915, 19.358], [9.477, 4.526, 21.159], [5.977, 3.062, 22.555], [9.477, 8.311, 22.552], [0.813, 0.723, 19.283], [0.726, 7.02, 22.925], [4.228, 0.4, 21.456], [2.471, 7.057, 20.968], [4.093, 8.365, 19.005], [0.727, 1.771, 22.927], [2.727, 0.618, 14.439], [5.887, 7.118, 18.904], [2.654, 1.99, 18.65], [2.478, 1.809, 20.973], [2.596, 3.106, 16.62], [9.688, 2.172, 18.864], [2.476, 3.064, 22.556], [8.889, 6.05, 17.321], [9.439, 8.573, 17.141], [2.434, 6.967, 18.81], [5.978, 4.529, 21.163], [5.977, 7.055, 20.969], [6.052, 2.085, 18.835], [7.485, 5.782, 19.305], [9.465, 3.558, 17.309], [7.702, 7.52, 15.055], [7.728, 0.397, 21.454], [0.726, 5.649, 21.452], [0.474, 10.188, 15.607], [2.502, 8.262, 16.979], [7.726, 1.77, 22.923], [0.728, 0.399, 21.455], [7.854, 8.364, 19.193], [7.729, 5.646, 21.452], [9.48, 7.054, 20.97], [5.976, 8.312, 22.551], [2.478, 9.783, 21.164], [3.606, 5.409, 14.846], [8.036, 2.1, 14.9], [2.52, 5.601, 17.176], [5.452, 6.244, 16.956], [2.545, 0.412, 17.377], [6.106, 7.626, 15.872], [9.369, 2.482, 13.898], [3.01, 4.892, 11.76], [3.741, 9.15, 11.892], [9.288, 7.108, 15.863], [7.914, 4.52, 17.9], [4.776, 8.951, 15.524], [6.64, 2.292, 15.828], [6.364, 0.975, 17.071], [2.297, 6.895, 15.592], [2.794, 7.699, 13.967], [0.32, 2.879, 15.031], [0.473, 6.224, 15.64], [1.053, 1.138, 14.741], [3.544, 6.108, 13.079]]}, "structure_after_r2SCAN": {"cell_angstrom": [10.5, 10.5, 28.0], "elements": "Si O Si O O O O O O Si O O O O Si Si O Si O Si O O O O Si O Si Si O O Si O O Si Si Si O O O Si O Si O O O Si Si Si Si O O O O O O O O O O O Si Si O O Si O O Si O O O O Hf O O O O O O O O O O O Hf Hf Hf O Hf O O O O O Hf Hf O O Hf O Hf O O O Hf O O O O Hf Hf O O Hf O O O O Hf Hf O O Hf Hf O O Hf O O Hf O O O Hf Hf O O O Hf O Hf O Hf O O O O O O Ga Al O O Ga Ga O Al O Ga O O O Ga Ga", "tags": "11101010110010101110000110000110000010011010110111100110111000100001110011112122211211121222111221212222121122212221211121121112211112211221222211111111111111111111", "positions_angstrom": [[5.262, 8.298, 11.42], [0.018, 1.036, 10.147], [2.29, 8.809, 11.07], [9.895, 1.526, 5.947], [6.222, 2.982, 12.343], [2.95, 8.216, 5.224], [5.09, 6.909, 12.158], [3.954, 6.67, 8.649], [8.893, 3.082, 12.268], [10.498, 0.372, 11.628], [7.539, 0.433, 5.178], [5.524, 9.154, 5.149], [1.601, 7.363, 11.335], [8.316, 4.594, 7.59], [7.865, 9.338, 11.182], [4.426, 3.384, 8.472], [5.177, 2.81, 14.766], [7.229, 4.523, 8.784], [1.988, 2.631, 10.289], [0.412, 2.685, 6.49], [1.203, 8.597, 7.136], [1.874, 0.763, 8.114], [1.94, 2.366, 6.073], [7.41, 5.996, 9.462], [8.238, 6.22, 10.84], [10.326, 4.081, 5.925], [7.068, 9.426, 5.62], [8.041, 10.284, 8.219], [0.317, 2.795, 8.118], [5.348, 8.408, 9.822], [3.23, 3.341, 11.124], [9.375, 7.399, 7.17], [2.1, 6.208, 6.719], [9.219, 7.242, 5.552], [4.06, 9.236, 5.879], [2.875, 1.327, 6.924], [0.145, 1.286, 12.956], [3.12, 4.274, 8.144], [8.546, 5.795, 5.227], [7.535, 3.642, 11.662], [6.433, 9.272, 11.969], [1.636, 7.568, 5.946], [8.216, 7.783, 11.128], [5.764, 4.244, 8.119], [7.503, 3.481, 10.015], [5.069, 2.219, 13.2], [8.265, 1.59, 6.055], [4.091, 8.247, 8.836], [0.567, 6.736, 10.224], [4.461, 3.131, 10.063], [7.651, 10.069, 9.751], [0.289, 7.352, 5.02], [3.415, 0.221, 5.88], [9.842, 5.868, 10.784], [2.756, 8.874, 9.528], [9.588, 9.929, 7.884], [7.557, 5.264, 11.944], [3.651, 2.497, 12.452], [9.102, 10.09, 11.877], [7.849, 1.303, 7.634], [10.303, 8.498, 7.933], [2.657, 5.803, 8.193], [1.408, 5.868, 9.191], [7.112, 9.356, 7.252], [8.732, 4.411, 6.046], [4.313, 8.902, 7.43], [8.168, 8.371, 5.018], [1.084, 1.822, 9.185], [1.343, 9.943, 11.654], [10.486, 8.067, 9.474], [4.19, 2.051, 7.57], [7.878, 3.098, 5.554], [4.335, 4.215, 16.325], [5.311, 0.637, 13.366], [0.753, 5.666, 18.932], [7.62, 0.355, 19.059], [0.807, 3.971, 22.654], [7.882, 2.882, 18.885], [4.308, 3.972, 22.654], [0.808, 9.22, 22.654], [9.56, 1.562, 20.644], [0.851, 8.166, 18.609], [4.414, 2.966, 18.187], [7.808, 9.219, 22.653], [7.917, 9.688, 17.527], [3.943, 9.722, 13.784], [4.233, 9.457, 17.283], [4.31, 9.22, 22.654], [0.765, 9.735, 17.236], [6.059, 9.537, 20.834], [6.057, 1.564, 20.645], [9.56, 9.537, 20.833], [6.218, 8.553, 17.218], [9.523, 0.471, 17.287], [0.926, 4.059, 16.548], [2.558, 8.07, 22.225], [4.305, 6.78, 22.592], [6.488, 3.511, 16.785], [9.559, 2.82, 22.227], [1.069, 2.966, 18.354], [4.309, 5.405, 21.124], [7.811, 3.971, 22.655], [7.811, 6.778, 22.594], [4.31, 1.53, 22.601], [9.622, 7.027, 18.561], [2.558, 4.289, 20.836], [4.48, 0.424, 18.87], [4.333, 5.698, 19.016], [9.56, 4.284, 20.832], [6.059, 2.82, 22.228], [9.56, 8.069, 22.225], [0.879, 0.505, 18.975], [0.809, 6.778, 22.598], [4.31, 0.158, 21.128], [2.553, 6.816, 20.64], [4.196, 8.168, 18.733], [0.81, 1.529, 22.6], [2.844, 0.612, 14.311], [5.972, 6.922, 18.588], [2.729, 1.798, 18.38], [2.56, 1.567, 20.646], [2.653, 2.976, 16.383], [9.751, 1.972, 18.575], [2.559, 2.822, 22.229], [8.888, 5.909, 16.965], [9.548, 8.412, 16.824], [2.518, 6.808, 18.515], [6.06, 4.288, 20.836], [6.06, 6.813, 20.642], [6.14, 1.897, 18.557], [7.593, 5.591, 19.0], [9.553, 3.435, 17.096], [7.791, 7.47, 14.745], [7.81, 0.155, 21.127], [0.808, 5.407, 21.124], [0.577, 10.099, 15.323], [2.604, 8.113, 16.709], [7.809, 1.528, 22.596], [0.81, 0.157, 21.128], [7.965, 8.184, 18.877], [7.811, 5.404, 21.125], [9.562, 6.813, 20.642], [6.059, 8.07, 22.224], [2.56, 9.541, 20.837], [3.639, 5.316, 14.621], [8.108, 2.029, 14.709], [2.606, 5.456, 16.923], [5.546, 6.096, 16.628], [2.638, 0.234, 17.11], [6.195, 7.493, 15.569], [9.461, 2.447, 13.766], [3.0, 4.865, 11.609], [3.788, 9.103, 11.773], [9.363, 6.98, 15.541], [7.993, 4.346, 17.614], [4.884, 8.854, 15.275], [6.69, 2.156, 15.596], [6.417, 0.799, 16.772], [2.37, 6.766, 15.338], [2.874, 7.652, 13.759], [0.396, 2.846, 14.87], [0.553, 6.117, 15.397], [1.169, 1.128, 14.602], [3.595, 6.058, 12.897]]}, "run_times": ["melt and quench of 2 cells with the learned potential PET-MAD, 64 runs (164 atoms): 2,758 to 4,999 s each on 4 vCPUs (AMD EPYC, Intel Xeon).", "r²SCAN relaxation, 128 runs (164 atoms): 114 to 558 s each on 16 vCPUs (AMD EPYC, Intel Xeon).", "HSE06 single point, 4 runs (164 atoms): 427 to 525 s each on 16 vCPUs (AMD EPYC)."]}